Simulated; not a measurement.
{"formula": "SrVHTeO6", "space_group": "P2_1/c", "property": "spin–orbit splittings at the band edges", "method": {"name": "r²SCAN with spin–orbit coupling", "program": "dft", "known_error": "In our tests on 11 semiconductors with no atom heavier than tellurium, r²SCAN's split-off energies were typically 5% under the measured ones (in Carrier and Wei, arXiv:cond-mat/0403409), while its gaps are usually too narrow, and its spin splittings have had only one test against measurement (Sakano et al., arXiv:1205.3005)."}, "notes": ["The bands, and so the gap, were made self-consistent with spin–orbit coupling, with no atom moved.", "The crystal has an inversion, which with time reversal keeps every level twofold, so no band's spins are split.", "Coordinates of k are in the reciprocal axes of the conventional cell.", "The remaining notes are on the crystal's structure and ground state.", "In our tests on thirteen oxides of pentavalent V, the gap in r²SCAN was from 13% narrower than the measured one to 30% wider, and more often wider."], "values": {"r²SCAN_gap_without_the_coupling_eV": 3.66, "r²SCAN_gap_with_the_coupling_eV": 3.65, "valence_top_at": "near k = (0, 0.42, 0)", "conduction_bottom_at": "zone-boundary point k = (0, 0.5, 0.5)", "valence_spin_splitting_meV": 0, "valence_spin_splitting_coefficient_α_eV_Å": 0, "conduction_spin_splitting_meV": 0, "conduction_spin_splitting_coefficient_α_eV_Å": 0}, "structure": {"cell": {"a": 7.011, "b": 6.848, "c": 12.049, "beta": 101.08}, "sites": [["Sr", "4e", 0.0958, 0.0201, 0.3377], ["V", "4e", 0.3429, 0.1605, 0.6407], ["H", "4e", 0.0844, 0.5409, 0.4075], ["Te", "4e", 0.3055, 0.6592, 0.5784], ["O", "4e", 0.0855, 0.6377, 0.641], ["O", "4e", 0.1648, 0.661, 0.4224], ["O", "4e", 0.2109, 0.1922, 0.7399], ["O", "4e", 0.22, 0.5178, 0.0516], ["O", "4e", 0.3487, 0.1239, 0.0591], ["O", "4e", 0.4371, 0.5751, 0.8024]], "relaxed_in": "r²SCAN", "starting_structure": "a calculated one from the Materials Cloud three-dimensional crystals database, as copied in the data set Massive Atomic Diversity"}, "ground_state": {"method": "r²SCAN", "program": "dft", "energy_above_hull_meV_per_atom": 0, "magnetic_order": "none"}, "notes_on_the_results": {"notes": ["Without the coupling, neither edge is a threefold level that lies clear of the other bands, so no split-off energy is given."]}, "run_times": {"this_property": ["r²SCAN+SOC single point with band energies (40 atoms, 18 k-points, with a search for the band edges over many further k-points): 29 s on 16 vCPUs (AMD EPYC)."]}}